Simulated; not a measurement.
{"formula": "Y3Ni2PdAl3", "space_group": "P-62m", "property": "electric field gradients and quadrupole couplings", "method": {"name": "r²SCAN", "program": "our DFT code", "known_error": "In our tests on 74 crystals, 83 quadrupole couplings of various elements lay typically 10% from the measured ones, and within 25% four times in five, though small ones can be far off."}, "notes": ["The gradients are for atoms at rest. Vzz is the tensor's principal value of largest size. A coupling is the size of eQVzz/h, for the isotope's tabulated quadrupole moment Q (Stone, IAEA, INDC(NDS)-0833, 2021).", "The gradient at Pd is what is left of large parts that cancel. In our repeats of gradients over 0.3 × 10²¹ V/m² that passed our other checks, our DFT code's and VASP's sizes differed by over a quarter at 3 of 36 sites of Pd and 12 of 55 of Pt.", "The gradient at Ni is less sure than the known error says. In our repeats of gradients over 0.3 × 10²¹ V/m² that passed our other checks, our DFT code's and VASP's sizes differed by over a quarter at 17 of 48 sites of Ni and 12 of 44 of Ir, against 4% of all others."], "caution": "Some of these results are doubtful; see the notes after them.", "values": {"sites": {"Y": {"Vzz_1e21_V_per_m2": -2.34, "asymmetry": 0.75}, "Ni": {"Vzz_1e21_V_per_m2": 7.24, "asymmetry": 0.0, "isotope": "61Ni", "quadrupole_coupling_size_MHz": 28.4, "highest_NQR_line_MHz": 14.2}, "Pd": {"Vzz_1e21_V_per_m2": 2.15, "asymmetry": 0.0, "isotope": "105Pd", "quadrupole_coupling_size_MHz": 34.2, "highest_NQR_line_MHz": 10.3}, "Al": {"Vzz_1e21_V_per_m2": -0.1, "asymmetry": 0.22, "Vzz_axis": "along c", "isotope": "27Al", "quadrupole_coupling_size_MHz": 0.366, "highest_NQR_line_MHz": 0.109}}}, "structure": {"cell": {"a": 7.057, "c": 3.909}, "sites": [["Y", "3f", 0.4216, 0, 0], ["Ni", "2d", "1/3", "2/3", 0.5], ["Pd", "1a", 0, 0, 0], ["Al", "3g", 0.7559, 0, 0.5]], "relaxed_in": "r²SCAN", "starting_structure": "a calculated one from the Open Quantum Materials Database"}, "ground_state": {"method": "r²SCAN", "program": "our DFT code", "energy_above_hull_meV_per_atom": 41, "magnetic_order": "none"}, "notes_on_the_results": {"notes": ["At Al, a coarser mesh of k-points changes the gradient by 35%.", "By Löwdin's projections, Al's p orbital along the axis of Vzz holds 0.82 electrons, and the two across it 0.81 each on average. These counts move charge from anions to cations, so they compare only between sites with like neighbours, and to about 0.03 electron. In our tests an imbalance of under 0.2 electron followed the gradient poorly.", "At Y, Ni and Pd, a coarser mesh of k-points may change the gradient by up to a quarter, or by 0.04 × 10²¹ V/m² where it is small."]}, "run_times": {"this_property": ["Our DFT code, r²SCAN single point with electric field gradients (9 atoms, 3,024 k-points): 18 s on 16 vCPUs (AMD EPYC).", "Our DFT code, r²SCAN single point with electric field gradients (9 atoms, 1,296 k-points): 39 s on 4 vCPUs (AMD EPYC).", "Our DFT code, r²SCAN single point (9 atoms, 637 k-points): 28 s on 4 vCPUs (AMD EPYC).", "Together these used 9.3 vCPU-minutes."]}}